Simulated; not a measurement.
{"formula": "Cu2SbF8", "space_group": "C2/m", "property": "magnetic ground state among collinear orders", "method": {"name": "r²SCAN+U (U = 3 eV on Cu)", "program": "dft", "known_error": "It can choose the wrong order, or give one to a crystal that really has none, and on three antiferromagnets of divalent Cu in our tests, r²SCAN with a U made the strongest coupling 1.3 to 1.9 times the measured one. Its competing phases and elements may have used any of our builds. Put on one zero, their energies agreed within 0.13 meV per atom in nine of ten, but about one magnetic run in fifty ended in another state."}, "notes": ["The moments are spins alone, and a site's is that within a sphere whose radius is about 0.4 of its atom's shortest bond.", "A label such as F2 counts that element's sites, in the structure's order.", "The values with spin–orbit coupling rest on a further run, with no atom moved and the spins started along c. All the others leave it out."], "caution": "Some of these results are doubtful; see the notes after them.", "structure": {"cell": {"a": 9.246, "b": 7.424, "c": 4.219, "beta": 90.34}, "sites": [["Cu", "4i", 0.3874, 0, 0.7466], ["Sb", "2a", 0, 0, 0], ["F", "4i", 0.1704, 0, 0.7426], ["F", "4i", 0.3998, 0, 0.2491], ["F", "8j", 0.089, 0.1833, 0.2428]], "relaxed_in": "r²SCAN+U (U = 3 eV on Cu)", "starting_structure": "a calculated one from the Alexandria database"}, "values": {"magnetic_order": "ferromagnetic", "kind_of_order_is_decided_in_this_method": false, "net_moment_μB_per_formula_unit": 1.0, "magnetisation_T": 0.08, "site_moments_μB": {"Cu": 0.42, "F2": 0.08}, "spin_polarisation_at_fermi_level_percent": -100, "whole_band_gap_of_the_insulating_spin_eV": 2.52, "with_spin_orbit": {"sizes_of_spin_moments_μB": {"Cu": 0.42}, "net_spin_moment_μB_per_formula_unit": 0.99}, "without_it_on_the_same_k_points": {"sizes_of_spin_moments_μB": {"Cu": 0.42}, "net_spin_moment_μB_per_formula_unit": 1.0}, "list_of_orders": [{"order": "spins opposed in none of the Cu–Cu pairs at 2.95 Å, none at 4.22 Å and half at 4.96 Å", "energy_meV_per_magnetic_atom": 0.0}, {"order": "parallel spins", "energy_meV_per_magnetic_atom": 0}, {"order": "spins opposed in none of the Cu–Cu pairs at 2.95 Å, none at 4.22 Å and all at 4.96 Å", "energy_meV_per_magnetic_atom": 0.2}, {"order": "spins opposed in all of the Cu–Cu pairs at 2.95 Å, none at 4.22 Å and half at 4.96 Å", "energy_meV_per_magnetic_atom": 1.5}, {"order": "spins opposed in all of the Cu–Cu pairs at 2.95 Å, all at 4.22 Å and all at 4.96 Å", "energy_meV_per_magnetic_atom": 87}]}, "ground_state": {"method": "r²SCAN+U", "program": "dft", "energy_above_hull_meV_per_atom": 97}, "notes_on_the_results": {"notes": ["By their coarse meshes of k-points, the list's energies can be several meV off.", "The polarisation is averaged over about 0.1 eV, and is negative since it favours the minority spin.", "The magnetic order is undecided, since the lowest states are too close to rank with confidence. One of them has opposed spins and no net moment, and the values are for another. The pairs that F bridges at over 140° are Cu–F–Cu at 4.22 Å (174°).", "This is the lowest state found from 14 collinear starts. The list's distances and energies, per Cu, are from rougher runs with fewer k-points, on the structure relaxed from parallel spins. With the two compared states relaxed and with the full k-points, the best other state lies 0.2 meV per Cu higher. The list leaves out further states, from +3.5 up.", "The electrons with a U may settle in several states, and this is the lowest that a search found in this cell.", "The ground state's Fermi level lies about 0.5 eV above a gap of about 1.3 eV, with 1 electron between them for every 11 atoms. It is a half-metal, with its gap in the majority spin.", "The crystal comes out as a metal with its U, which suits insulators: a U favours moments, and an order of charges or orbitals that would open a gap can be missed."]}}